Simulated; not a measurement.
{"series": "Wet etching by H₂O₂, keeping its O–O bond, with 3 further water molecules: Sn(OH)–OSn(OH)₂CH₃, with OH or CH₃ on the centre", "what_changes": "the number of CH₃ groups on the centre", "about": "These values are gathered from the members' own records, and the series may have further members that aren't given here. A pair of members is compared in the methods that have both. The methods disagree on it if two put it in opposite orders, each by more than any stated margin, and it's otherwise too close to tell if one is within that margin. Signs are counted likewise. A percentage is null where the mean size is within the margin. Agreement between methods doesn't show that they're right.", "quantities": [{"quantity": "the free-energy barrier at 25 °C, in kJ/mol, as the largest rise from the separate reactants, their complex or an intermediate", "methods_and_checks": ["Each cluster is a free molecule, whose name gives the bond that breaks after a dash, or as atoms 1 and 2 of its SMILES, and one step's rate isn't a film's etch rate. The functionals' values are def2-TZVPD single points by PySCF 2.15.1, in SMD water unless another continuum is named, on B3LYP-D4's structures, which a learned potential proposed, and with B3LYP-D4's vibrations. Any CCSD(T) is Psi4 1.11's DLPNO, with MP2's correction to the basis limit and ωB97M-V's solvation. The separate reactants are the cluster alone, and the etchant with its waters, each at 1 mol/L but for water, which is pure. Every method's barrier is along the path whose top is the lowest found by ωB97M-V, though it may start from a minimum beside that path, and every method's highest free energy is on that same path, which needn't be the lowest by the other methods. These calculations missed their check against measurements. ωB97M-V's barriers are 13 kJ/mol (17%) off on average for molecules in water, and order 49 of 53 clearly different pairs rightly, but its differences are about as far off as the measured ones are large. Against films' etch rates it's 27 kJ/mol (30%) off for Si, Ge and their compounds, and 44 (54%) too low for metals' oxides. It orders only 24 of 35 clear pairs of films rightly, and wrongly makes nitride faster than silica in dilute HF, and Ge slower than Si in H₂O₂.", "A metal starts with at most four neighbours here, fewer than it has in many solids, and so may react far more easily than its film. Its levels include its uptake of water, which is taken to be fast, so they aren't like for like with a nonmetal's. It can take up only the case's own few waters, which it shares with any second metal, so it may still have too few."], "members": [{"member": "Sn(OH)₃–OSn(OH)₂CH₃", "note": "Binding first.", "ωB97M-V": 46.3, "PBE0-D3(BJ)": 43.5, "r²SCAN-D4": 43.6, "LC-ωPBE-D3(BJ)": 47.1, "ωB97M-V in C-PCM": 44.3}, {"member": "Sn(CH₃)(OH)₂–OSn(OH)₂CH₃", "note": "Binding first.", "ωB97M-V": 13.6, "PBE0-D3(BJ)": 20.4, "r²SCAN-D4": 17.5, "LC-ωPBE-D3(BJ)": 15.7, "ωB97M-V in C-PCM": 20.5}, {"member": "Sn(CH₃)₂(OH)–OSn(OH)₂CH₃", "note": "Binding first. Its record lists a doubt.", "ωB97M-V": 22.0, "PBE0-D3(BJ)": 19.9, "r²SCAN-D4": 22.4, "LC-ωPBE-D3(BJ)": 20.0, "ωB97M-V in C-PCM": 28.5}], "agreement": {"margin": 4.0, "all methods": {"on_each_member's_sign": {"agree": 3, "disagree": 0}, "on_each_pair's_order": {"agree": 2, "disagree": 0, "too_close_to_tell": 1}}, "PBE0-D3(BJ) against ωB97M-V": {"on_each_member's_sign": {"agree": 3, "disagree": 0}, "on_each_pair's_order": {"agree": 2, "disagree": 0, "too_close_to_tell": 1}, "mean_difference": 0.633, "mean_absolute_difference_as_percent_of_the_mean_size": 14.3, "mean_absolute_difference_in_changes_between_members_as_percent_of_their_mean_size": 29.4}, "r²SCAN-D4 against ωB97M-V": {"on_each_member's_sign": {"agree": 3, "disagree": 0}, "on_each_pair's_order": {"agree": 3, "disagree": 0}, "mean_difference": 0.533, "mean_absolute_difference_as_percent_of_the_mean_size": 8.5, "mean_absolute_difference_in_changes_between_members_as_percent_of_their_mean_size": 20.2}, "LC-ωPBE-D3(BJ) against ωB97M-V": {"on_each_member's_sign": {"agree": 3, "disagree": 0}, "on_each_pair's_order": {"agree": 3, "disagree": 0}, "mean_difference": 0.3, "mean_absolute_difference_as_percent_of_the_mean_size": 6.0, "mean_absolute_difference_in_changes_between_members_as_percent_of_their_mean_size": 12.5}, "ωB97M-V in C-PCM against ωB97M-V": {"on_each_member's_sign": {"agree": 3, "disagree": 0}, "on_each_pair's_order": {"agree": 3, "disagree": 0}, "mean_difference": 3.8, "mean_absolute_difference_as_percent_of_the_mean_size": 18.8, "mean_absolute_difference_in_changes_between_members_as_percent_of_their_mean_size": 27.2}}}, {"quantity": "the path's highest free energy above the separate reactants at 25 °C, in kJ/mol", "methods_and_checks": ["Each cluster is a free molecule, whose name gives the bond that breaks after a dash, or as atoms 1 and 2 of its SMILES, and one step's rate isn't a film's etch rate. The functionals' values are def2-TZVPD single points by PySCF 2.15.1, in SMD water unless another continuum is named, on B3LYP-D4's structures, which a learned potential proposed, and with B3LYP-D4's vibrations. Any CCSD(T) is Psi4 1.11's DLPNO, with MP2's correction to the basis limit and ωB97M-V's solvation. The separate reactants are the cluster alone, and the etchant with its waters, each at 1 mol/L but for water, which is pure. Every method's barrier is along the path whose top is the lowest found by ωB97M-V, though it may start from a minimum beside that path, and every method's highest free energy is on that same path, which needn't be the lowest by the other methods. These calculations missed their check against measurements. ωB97M-V's barriers are 13 kJ/mol (17%) off on average for molecules in water, and order 49 of 53 clearly different pairs rightly, but its differences are about as far off as the measured ones are large. Against films' etch rates it's 27 kJ/mol (30%) off for Si, Ge and their compounds, and 44 (54%) too low for metals' oxides. It orders only 24 of 35 clear pairs of films rightly, and wrongly makes nitride faster than silica in dilute HF, and Ge slower than Si in H₂O₂.", "A metal starts with at most four neighbours here, fewer than it has in many solids, and so may react far more easily than its film. Its levels include its uptake of water, which is taken to be fast, so they aren't like for like with a nonmetal's. It can take up only the case's own few waters, which it shares with any second metal, so it may still have too few."], "members": [{"member": "Sn(OH)₃–OSn(OH)₂CH₃", "ωB97M-V": -6.1, "PBE0-D3(BJ)": 2.0, "r²SCAN-D4": -23.7, "LC-ωPBE-D3(BJ)": 0.3, "ωB97M-V in C-PCM": -12.8}, {"member": "Sn(CH₃)(OH)₂–OSn(OH)₂CH₃", "ωB97M-V": 0.0, "PBE0-D3(BJ)": 10.6, "r²SCAN-D4": -11.4, "LC-ωPBE-D3(BJ)": 4.5, "ωB97M-V in C-PCM": -7.6}, {"member": "Sn(CH₃)₂(OH)–OSn(OH)₂CH₃", "ωB97M-V": 13.7, "PBE0-D3(BJ)": 17.4, "r²SCAN-D4": 0.3, "LC-ωPBE-D3(BJ)": 16.9, "ωB97M-V in C-PCM": 11.2}], "agreement": {"margin": 4.0, "all methods": {"on_each_member's_sign": {"agree": 0, "disagree": 1, "too_close_to_tell": 2}, "on_each_pair's_order": {"agree": 3, "disagree": 0}}, "PBE0-D3(BJ) against ωB97M-V": {"on_each_member's_sign": {"agree": 1, "disagree": 0, "too_close_to_tell": 2}, "on_each_pair's_order": {"agree": 3, "disagree": 0}, "mean_difference": 7.47, "mean_absolute_difference_as_percent_of_the_mean_size": 113.1, "mean_absolute_difference_in_changes_between_members_as_percent_of_their_mean_size": 34.8}, "r²SCAN-D4 against ωB97M-V": {"on_each_member's_sign": {"agree": 1, "disagree": 0, "too_close_to_tell": 2}, "on_each_pair's_order": {"agree": 3, "disagree": 0}, "mean_difference": -14.1, "mean_absolute_difference_as_percent_of_the_mean_size": 214.1, "mean_absolute_difference_in_changes_between_members_as_percent_of_their_mean_size": 31.3}, "LC-ωPBE-D3(BJ) against ωB97M-V": {"on_each_member's_sign": {"agree": 1, "disagree": 0, "too_close_to_tell": 2}, "on_each_pair's_order": {"agree": 3, "disagree": 0}, "mean_difference": 4.7, "mean_absolute_difference_as_percent_of_the_mean_size": 71.2, "mean_absolute_difference_in_changes_between_members_as_percent_of_their_mean_size": 16.2}, "ωB97M-V in C-PCM against ωB97M-V": {"on_each_member's_sign": {"agree": 2, "disagree": 0, "too_close_to_tell": 1}, "on_each_pair's_order": {"agree": 3, "disagree": 0}, "mean_difference": -5.6, "mean_absolute_difference_as_percent_of_the_mean_size": 84.8, "mean_absolute_difference_in_changes_between_members_as_percent_of_their_mean_size": 25.8}}}, {"quantity": "the free energy of the whole reaction with the neutral reagent, between separate molecules with no explicit water at 25 °C, in kJ/mol", "methods_and_checks": ["Each cluster is a free molecule, whose name gives the bond that breaks after a dash, or as atoms 1 and 2 of its SMILES, and one step's rate isn't a film's etch rate. The functionals' values are def2-TZVPD single points by PySCF 2.15.1, in SMD water unless another continuum is named, on B3LYP-D4's structures, which a learned potential proposed, and with B3LYP-D4's vibrations. Any CCSD(T) is Psi4 1.11's DLPNO, with MP2's correction to the basis limit and ωB97M-V's solvation. The separate reactants are the cluster alone, and the etchant with its waters, each at 1 mol/L but for water, which is pure.", "Against eight measured equilibria, ωB97M-V's net reactions are 28 kJ/mol (109%) too favourable for the four in which HF replaces a borate's OH, and 6 (47%) off on average for the rest."], "members": [{"member": "Sn(OH)₃–OSn(OH)₂CH₃", "ωB97M-V": 13.8, "PBE0-D3(BJ)": 15.0, "r²SCAN-D4": 11.4, "LC-ωPBE-D3(BJ)": 16.1, "CCSD(T)": 18.4, "ωB97M-V in C-PCM": 18.3}, {"member": "Sn(CH₃)(OH)₂–OSn(OH)₂CH₃", "ωB97M-V": -0.4, "PBE0-D3(BJ)": 0.1, "r²SCAN-D4": -1.4, "LC-ωPBE-D3(BJ)": -0.4, "CCSD(T)": 4.6, "ωB97M-V in C-PCM": 4.4}, {"member": "Sn(CH₃)₂(OH)–OSn(OH)₂CH₃", "ωB97M-V": -0.1, "PBE0-D3(BJ)": 2.1, "r²SCAN-D4": -1.0, "LC-ωPBE-D3(BJ)": 2.9, "CCSD(T)": 4.2, "ωB97M-V in C-PCM": 3.7}], "agreement": {"margin": 4.0, "all methods": {"on_each_member's_sign": {"agree": 1, "disagree": 0, "too_close_to_tell": 2}, "on_each_pair's_order": {"agree": 2, "disagree": 0, "too_close_to_tell": 1}}, "PBE0-D3(BJ) against ωB97M-V": {"on_each_member's_sign": {"agree": 1, "disagree": 0, "too_close_to_tell": 2}, "on_each_pair's_order": {"agree": 2, "disagree": 0, "too_close_to_tell": 1}, "mean_difference": 1.3, "mean_absolute_difference_as_percent_of_the_mean_size": 27.3, "mean_absolute_difference_in_changes_between_members_as_percent_of_their_mean_size": 12.0}, "r²SCAN-D4 against ωB97M-V": {"on_each_member's_sign": {"agree": 1, "disagree": 0, "too_close_to_tell": 2}, "on_each_pair's_order": {"agree": 2, "disagree": 0, "too_close_to_tell": 1}, "mean_difference": -1.43, "mean_absolute_difference_as_percent_of_the_mean_size": 30.1, "mean_absolute_difference_in_changes_between_members_as_percent_of_their_mean_size": 10.6}, "LC-ωPBE-D3(BJ) against ωB97M-V": {"on_each_member's_sign": {"agree": 1, "disagree": 0, "too_close_to_tell": 2}, "on_each_pair's_order": {"agree": 2, "disagree": 0, "too_close_to_tell": 1}, "mean_difference": 1.77, "mean_absolute_difference_as_percent_of_the_mean_size": 37.1, "mean_absolute_difference_in_changes_between_members_as_percent_of_their_mean_size": 21.1}, "CCSD(T) against ωB97M-V": {"on_each_member's_sign": {"agree": 1, "disagree": 0, "too_close_to_tell": 2}, "on_each_pair's_order": {"agree": 2, "disagree": 0, "too_close_to_tell": 1}, "mean_difference": 4.63, "mean_absolute_difference_as_percent_of_the_mean_size": 97.2, "mean_absolute_difference_in_changes_between_members_as_percent_of_their_mean_size": 4.9}, "ωB97M-V in C-PCM against ωB97M-V": {"on_each_member's_sign": {"agree": 1, "disagree": 0, "too_close_to_tell": 2}, "on_each_pair's_order": {"agree": 2, "disagree": 0, "too_close_to_tell": 1}, "mean_difference": 4.37, "mean_absolute_difference_as_percent_of_the_mean_size": 91.6, "mean_absolute_difference_in_changes_between_members_as_percent_of_their_mean_size": 7.0}}}]}